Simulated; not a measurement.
{"formula": "LiGdSn", "space_group": "P6_3mc", "property": "Mössbauer parameters", "of": {"nucleus": "155Gd"}, "method": {"name": "r²SCAN", "program": "dft", "known_error": "In our tests its isomer shifts missed 17 measured ones by 0.02 mm/s on average, of a range of 0.7."}, "notes": ["The parameters are for atoms at rest. Velocities are for the γ ray of 86.5 keV. The coupling is eQVzz, for the ground level's tabulated quadrupole moment Q of +1270 mb (Stone, IAEA, INDC(NDS)-0833, 2021). A site's number counts its element's sites in the structure's order.", "The isomer shift is against a source in SmPd₃, from the density at the nucleus by a straight line that is fitted to the measured shifts of 17 sites. Thirteen of those sites are in closely related silicides, and none is in an oxide. In our tests on three metals, Vzz was 0.4 to 1.6 times the measured one.", "Spin–orbit coupling is left out, which can move the gradients at and beside Gd and Sn. In our tests it moved some heavy elements' by next to nothing, and Bi's in Bi₂Se₃ by over half.", "The gradients are those of the magnetic state, whose order, uneven filling of the orbitals or slight distortion can give a site a gradient or an asymmetry that the structure's symmetry forbids.", "A range runs over a site's atoms, which the magnetic state makes differ.", "The remaining notes are on the crystal's structure and ground state.", "A non-collinear magnetic order, of which none was calculated, may be lower.", "r²SCAN can choose the wrong magnetic order in a metal."], "caution": "The crystal's structure or ground state is in some doubt; see the notes after the results.", "values": {"sites": {"Gd1": {"isomer_shift_mm_per_s": 0.47, "quadrupole_coupling_mm_per_s": -3.6, "Vzz_1e21_V_per_m2": -8.17, "asymmetry": 0.01, "Vzz_axis": "along c"}, "Gd2": {"isomer_shift_mm_per_s": 0.47, "quadrupole_coupling_mm_per_s": -3.58, "Vzz_1e21_V_per_m2": -8.14, "asymmetry": {"from": 0.01, "to": 0.03}, "Vzz_axis": "along c"}}, "mean_isomer_shift_mm_per_s": 0.47}, "structure": {"cell": {"a": 9.415, "c": 7.438}, "sites": [["Li", "2b", "1/3", "2/3", 0], ["Li", "6c", 0.1668, 0.8332, 0.3875], ["Gd", "2a", 0, 0, 0.176], ["Gd", "6c", 0.489, 0.511, 0.6807], ["Sn", "2b", "1/3", "2/3", 0.4127], ["Sn", "6c", 0.1668, 0.8332, 0.9439]], "relaxed_in": "r²SCAN", "starting_structure": "a calculated one from the Materials Project"}, "ground_state": {"method": "r²SCAN", "program": "dft", "energy_above_hull_meV_per_atom": 0, "magnetic_order": "ferrimagnetic", "kind_of_order_is_decided_in_this_method": false}, "notes_on_the_results": {"notes": ["No hyperfine field is given, since in our tests at Eu and Gd its contact part was 3 to 8 times the whole measured field.", "The remaining notes are on the crystal's structure and ground state.", "Learned potentials relaxed some other structures of this formula and put them higher, and DFT didn't calculate them, so one may still be lower.", "The magnetic order is undecided, since the lowest states are too close to rank with confidence. Its opposed Gd moments are equal, as in an antiferromagnet, and it counts as ferrimagnetic only because no symmetry relates their sites."]}, "run_times": {"this_property": ["r²SCAN single point with electric field gradients, 2 runs (24 atoms, spin-polarised): 3.1 min (189 k-points) and 5.4 min (441 k-points) on 16 vCPUs (AMD EPYC)."]}}